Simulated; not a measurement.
{"formula": "GdMn2Ge2", "space_group": "I4/mmm", "property": "electric field gradients and quadrupole couplings", "method": {"name": "r²SCAN", "program": "dft", "known_error": "In our tests on 74 crystals, none a known magnet or with a U, 83 quadrupole couplings lay typically 10% from the measured ones, but small ones can be far off, and in four salts with nearly degenerate d orbitals Fe's Mössbauer splittings were mostly 1.6 to 3 times too large."}, "notes": ["The gradients are for atoms at rest. Vzz is the tensor's principal value of largest size. A coupling is the size of eQVzz/h, for the isotope's tabulated quadrupole moment Q (Stone, IAEA, INDC(NDS)-0833, 2021).", "Spin–orbit coupling is left out, which can move the gradients at and beside Gd. In our tests it moved some heavy elements' by next to nothing, and Bi's in Bi₂Se₃ by over half.", "The gradient at Gd is less sure than the known error says: in our tests on three metals, Gd's was 0.4 to 1.6 times the measured one.", "The gradients are those of the magnetic state, whose order, uneven filling of the orbitals or slight distortion can give a site a gradient or an asymmetry that the structure's symmetry forbids. Where it makes a site's atoms differ, the largest is given. An NQR line leaves out the hyperfine field of that order, which would split it.", "The remaining notes are on the crystal's structure and ground state.", "r²SCAN can give a metal moments that are too large, or that the real one lacks, and can choose the wrong order.", "r²SCAN's large moments on Mn made several metals' volumes over 5% too large in our tests."], "caution": "Some of these results are doubtful; see the notes after them.", "structure": {"cell": {"a": 4.073, "c": 11.059}, "sites": [["Gd", "2a", 0, 0, 0], ["Mn", "4d", 0, 0.5, 0.25], ["Ge", "4e", 0, 0, 0.3839]], "relaxed_in": "r²SCAN", "starting_structure": "a calculated one from the Materials Project"}, "values": {"sites": {"Gd": {"Vzz_1e21_V_per_m2": -2.45, "asymmetry": 0.88, "isotope": "155Gd", "quadrupole_coupling_size_MHz": 75.2, "highest_NQR_line_MHz": 42.1}, "Mn": {"Vzz_1e21_V_per_m2": -0.41, "asymmetry": 0.71, "Vzz_axis": "along c", "isotope": "55Mn", "quadrupole_coupling_size_MHz": 3.28, "highest_NQR_line_MHz": 0.91}, "Ge": {"Vzz_1e21_V_per_m2": 9.12, "asymmetry": 0.19, "isotope": "73Ge", "quadrupole_coupling_size_MHz": 43.2, "highest_NQR_line_MHz": 7.18}}}, "ground_state": {"method": "r²SCAN", "program": "dft", "energy_above_hull_meV_per_atom": 0, "magnetic_order": "antiferromagnetic", "kind_of_order_is_decided_in_this_method": false}, "notes_on_the_results": {"notes": ["By Löwdin's projections, Mn's d orbitals hold 5.62 electrons, and dxy + dx²−y² − (dxz + dyz)/2 − dz² is −0.06, with z along the axis of Vzz. These counts move charge from anions to cations, so they compare only between sites with like neighbours, and to about 0.03 electron. A positive imbalance makes Vzz more positive, but uneven p orbitals, which aren't counted, often outweigh it.", "At Gd and Ge, a coarser mesh of k-points may change the gradient by up to a quarter, or by 0.04 × 10²¹ V/m² where it is small.", "Where the asymmetry is near 1, Vzz's sign and axis say little.", "The remaining notes are on the crystal's structure and ground state.", "The magnetic order is undecided, since the lowest states are too close to rank with confidence.", "In its magnetic order, a distortion strains the crystal by up to 0.3%, which is averaged out in the structure that is given."]}, "run_times": {"this_property": ["r²SCAN single point with electric field gradients, 2 runs (10 atoms, spin-polarised): 64 s (968 k-points) and 2.5 min (2,244 k-points) on 16 vCPUs (AMD EPYC).", "r²SCAN single point (10 atoms, 432 k-points, spin-polarised): 41 s on 16 vCPUs (AMD EPYC).", "Together these used 69 vCPU-minutes."]}}